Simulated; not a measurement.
{"formula": "Pd3In2As", "space_group": "Cmcm", "property": "relaxed structure and formation energy", "method": {"name": "r²SCAN", "program": "dft", "known_error": "On alloys and other crystals with few anions or none in our tests, it missed measured formation enthalpies by 0.05 eV per atom and volumes by 1.5% on average. Its competing phases and elements may have used any of our builds. Put on one zero, their energies agreed within 0.13 meV per atom in nine of ten, but about one magnetic run in fifty ended in another state."}, "notes": ["A learned potential took the relaxation's first steps, and DFT finished it. No distortion of lower symmetry was looked for, except any that an order of spins or orbitals brings, so the crystal may be unstable against one.", "The hull is built from a list of measured and predicted phases of these elements, in the same method. Most of those were relaxed by a learned potential and then loosely by DFT, which in a few left the potential's cell as it was.", "In our tests the cohesive energies of 22 transition metals missed by 0.4 eV per atom on average, and a compound carries its elements' errors in proportion.", "The states at the Fermi level are averaged over about 0.1 eV.", "A label such as Pd1 counts that element's sites, in the structure's order.", "Our list of phases has no other structure of this formula, so none was compared."], "values": {"formation_energy_eV_per_atom": -0.493, "energy_above_hull_meV_per_atom": 34, "cohesive_energy_eV_per_atom": 3.82, "band_gap_eV": 0.0, "states_at_fermi_level_per_eV_per_atom": 0.48, "unenhanced_sommerfeld_coefficient_mJ_per_K2_per_mol_of_atoms": 1.13, "density_g_per_cm3": 9.17, "volume_Å3_per_atom": 18.83, "magnetic_order": "none", "dimensions_of_bonding": 3, "is_polar": false, "nearest_neighbours_Å": {"Pd–As": 2.48, "Pd–In": 2.76}, "neighbours": {"Pd1": "2 As at 2.48 Å (180° apart), 4 In at 2.80 Å and 2 Pd at 2.84 Å", "Pd2": "2 As at 2.52 Å, 4 In (2 at 2.76 and 2 at 2.79 Å) and 3 Pd (2 at 2.84 and 1 at 3.14 Å)", "In": "6 Pd (2 at 2.76, 2 at 2.79 and 2 at 2.80 Å) and 2 In at 3.45 Å", "As": "6 Pd (2 at 2.48 and 4 at 2.52 Å) [distorted AsPd₆ trigonal prism]"}, "lowest_mixture_of_other_formulas": [{"formula": "Pd13In9", "space_group": "P-3m1", "share_of_atoms": 0.733, "formation_energy_eV_per_atom": -0.588, "structure_is_by_analogy": true}, {"formula": "PdAs2", "space_group": "Pa-3", "share_of_atoms": 0.2, "formation_energy_eV_per_atom": -0.345, "structure_is_from": "the Materials Project"}, {"formula": "InAs", "space_group": "F-43m", "share_of_atoms": 0.067, "formation_energy_eV_per_atom": -0.39, "structure_is_from": "the Materials Project"}], "energy_above_that_mixture_meV_per_atom": 34}, "structure": {"cell": {"a": 11.687, "b": 6.807, "c": 5.68}, "sites": [["Pd", "4a", 0, 0, 0], ["Pd", "8e", 0.3656, 0, 0], ["In", "8g", 0.1851, 0.159, 0.25], ["As", "4c", 0, 0.702, 0.25]], "relaxed_in": "r²SCAN", "before_relaxation": {"source": "a calculated one, made by putting other elements into a structure from the Materials Project or the Crystallography Open Database and relaxing it with the learned potential PET-OMat", "space_group": "Cmc2_1", "cell": {"a": 11.952, "b": 6.762, "c": 5.755}, "sites": [["Pd", "4a", 0, 0.0234, 0], ["Pd", "8b", 0.1344, 0.4852, 0.0091], ["In", "8b", 0.184, 0.1541, 0.746], ["As", "4a", 0, 0.3019, 0.2807]]}}, "notes_on_the_results": {"notes": ["The crystal's relaxation began in space group Cmc2_1 with 12 atoms in the primitive cell, and ended within 0.03 Å of the higher symmetry of space group Cmcm.", "The formation energy is relative to fcc Pd (ferromagnetic in r²SCAN, unlike the real metal; the moments lower that metal by about 10 meV per Pd atom), tetragonal In and black As (not its usual form).", "The relaxed crystal is itself among the listed phases, one from Alexandria.", "No lower state came from starting with parallel spins."]}, "run_times": {"relaxation_and_ground_state": ["The learned potential PET-MAD, first guess at the structure, which DFT may not use (12 atoms): 13 s on 4 vCPUs (Intel Xeon).", "r²SCAN single point, 4 runs (12 atoms): from 16 s (48 k-points, spin-polarised) to 39 s (160 k-points, spin-polarised, light settings) on 4 vCPUs (Intel Xeon 6975P-C), summing to 1.8 min.", "r²SCAN relaxation, 3 runs (12 atoms): from 48 s (160 k-points, 6 steps) to 92 s (360 k-points, 5 steps) on 4 vCPUs, summing to 3.5 min.", "r²SCAN single point with band energies (12 atoms, 192 k-points, bands at 185 k-points): 60 s on 4 vCPUs (Intel Xeon 6975P-C).", "Together these used 26 vCPU-minutes."]}}